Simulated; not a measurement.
{"formula": "Zr3Rh", "space_group": "Cmcm", "property": "electric field gradients and quadrupole couplings", "method": {"name": "r²SCAN", "program": "dft", "known_error": "In our tests on 74 crystals, 83 quadrupole couplings of various elements lay typically 10% from the measured ones, and within 25% four times in five, though small ones can be far off."}, "notes": ["The gradients are for atoms at rest. Vzz is the tensor's principal value of largest size. A coupling is the size of eQVzz/h, for the isotope's tabulated quadrupole moment Q (Stone, IAEA, INDC(NDS)-0833, 2021). A site's number counts its element's sites in the structure's order."], "caution": "Some of these results are doubtful; see the notes after them.", "structure": {"cell": {"a": 3.298, "b": 10.888, "c": 9.297}, "sites": [["Zr", "4c", 0, 0.0784, 0.25], ["Zr", "8f", 0, 0.368, 0.0488], ["Rh", "4c", 0, 0.7788, 0.25]], "relaxed_in": "r²SCAN", "starting_structure": "a calculated one from the Alexandria database"}, "values": {"sites": {"Zr1": {"Vzz_1e21_V_per_m2": -3.09, "asymmetry": 0.05, "Vzz_axis": "along b", "isotope": "91Zr", "quadrupole_coupling_size_MHz": 13.1, "highest_NQR_line_MHz": 3.94}, "Zr2": {"Vzz_1e21_V_per_m2": -3.01, "asymmetry": 0.96, "Vzz_axis": "along c", "isotope": "91Zr", "quadrupole_coupling_size_MHz": 12.8, "highest_NQR_line_MHz": 3.41}, "Rh": {"Vzz_1e21_V_per_m2": 11.8, "asymmetry": 0.39}}}, "ground_state": {"method": "r²SCAN", "program": "dft", "energy_above_hull_meV_per_atom": 0, "magnetic_order": "none"}, "notes_on_the_results": {"notes": ["At Rh, a coarser mesh of k-points may change the gradient by up to a quarter, or by 0.04 × 10²¹ V/m² where it is small.", "Where the asymmetry is near 1, Vzz's sign and axis say little."]}, "run_times": {"this_property": ["r²SCAN single point with electric field gradients, 2 runs (8 atoms): 12 s (1,176 k-points) and 16 s (2,520 k-points) on 16 vCPUs (AMD EPYC)."]}}